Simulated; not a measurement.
{"formula": "Ni9Ga2S2", "space_group": "I-4m2", "property": "relaxed structure and formation energy", "method": {"name": "r²SCAN", "program": "dft", "known_error": "On magnetic metals in our tests, it missed measured formation enthalpies by 0.08 eV per atom and volumes by 2% on average. Its competing phases and elements may have used any of our builds. Put on one zero, their energies agreed within 0.13 meV per atom in nine of ten, but about one magnetic run in fifty ended in another state."}, "notes": ["A learned potential took the relaxation's first steps, and DFT finished it. No distortion of lower symmetry was looked for, except any that an order of spins or orbitals brings, so the crystal may be unstable against one.", "The hull is built from a list of measured and predicted phases of these elements, in the same method. Most of those were relaxed by a learned potential and then loosely by DFT, which in a few left the potential's cell as it was.", "In our tests the cohesive energies of 22 transition metals missed by 0.4 eV per atom on average, and a compound carries its elements' errors in proportion.", "The states at the Fermi level are averaged over about 0.1 eV.", "A label such as Ni1 counts that element's sites, in the structure's order.", "Our list of phases has no other structure of this formula, so none was compared."], "caution": "Some of these results are doubtful; see the notes after them.", "structure": {"cell": {"a": 3.573, "c": 24.391}, "sites": [["Ni", "2a", 0, 0, 0], ["Ni", "4e", 0, 0, 0.106], ["Ni", "4e", 0, 0, 0.2499], ["Ni", "4e", 0, 0, 0.3943], ["Ni", "4f", 0, 0.5, 0.1793], ["Ga", "4f", 0, 0.5, 0.6783], ["S", "4f", 0, 0.5, 0.0532]], "relaxed_in": "r²SCAN", "before_relaxation": {"source": "a guess, made by putting other elements into another crystal's structure, and relaxing or resizing it with learned potentials", "space_group": "I-4m2", "cell": {"a": 3.562, "c": 24.439}, "sites": [["Ni", "2a", 0, 0, 0], ["Ni", "4e", 0, 0, 0.106], ["Ni", "4e", 0, 0, 0.25], ["Ni", "4e", 0, 0, 0.3947], ["Ni", "4f", 0, 0.5, 0.1789], ["Ga", "4f", 0, 0.5, 0.6781], ["S", "4f", 0, 0.5, 0.0522]]}}, "values": {"formation_energy_eV_per_atom": -0.333, "energy_above_hull_meV_per_atom": 5, "cohesive_energy_eV_per_atom": 4.45, "band_gap_eV": 0.0, "states_at_fermi_level_per_eV_per_atom": 0.61, "unenhanced_sommerfeld_coefficient_mJ_per_K2_per_mol_of_atoms": 1.43, "density_g_per_cm3": 7.81, "volume_Å3_per_atom": 11.97, "magnetic_order": "ferrimagnetic", "kind_of_order_is_decided_in_this_method": false, "net_moment_μB_per_formula_unit": 0.64, "dimensions_of_bonding": 3, "is_polar": false, "nearest_neighbours_Å": {"Ni–S": 2.2, "Ni–Ni": 2.48, "Ni–Ga": 2.5}, "neighbours": {"Ni1": "4 S at 2.21 Å and 2 Ni at 2.59 Å [NiS₄ tetrahedron]", "Ni2": "2 S at 2.20 Å (108° apart), 2 Ga at 2.51 Å and 7 Ni (6 at 2.53 and 1 at 2.59 Å)", "Ni3 and Ni5": "8 Ni at 2.48 to 2.53 Å and 4 Ga at 2.50 to 2.53 Å [cuboctahedron]", "Ni4": "2 S at 2.20 Å (109° apart), 2 Ga at 2.51 Å and 6 Ni at 2.53 Å", "Ga": "12 Ni (4 at 2.50, 4 at 2.51 and 4 at 2.53 Å) [cuboctahedron]", "S": "6 Ni (4 at 2.20 and 2 at 2.21 Å)"}, "shortest_distances_of_other_pairs_Å": {"Ga–Ga": 3.5}, "lowest_mixture_of_other_formulas": [{"formula": "Ni3Ga", "space_group": "Pm-3m", "share_of_atoms": 0.615, "formation_energy_eV_per_atom": -0.278, "structure_is_from": "the Materials Project"}, {"formula": "Ni3S2", "space_group": "R32", "share_of_atoms": 0.385, "formation_energy_eV_per_atom": -0.432, "structure_is_from": "the Materials Project"}], "energy_above_that_mixture_meV_per_atom": 5}, "notes_on_the_results": {"notes": ["Through its 4 S, Ni1 shares edges with 2 Ni, and corners with 16 Ni (Ni–S–Ni 108 to 180°). Through its 2 S, Ni2 shares an edge with 1 Ni, and corners with 8 Ni (Ni–S–Ni 70 to 180°). Through its 2 S, Ni4 shares corners with 10 Ni (Ni–S–Ni 70 to 110°). That count leaves out Ga.", "The formation energy is relative to ferromagnetic fcc Ni, α-Ga and orthorhombic S₈.", "The relaxed crystal is itself among the listed phases, one built by analogy with a form of Ni₉Sn₂S₂.", "The magnetic order is undecided, since the lowest states are too close to rank with confidence. DFT often gives a metal weak moments that the real one lacks, so this one's may not be real."]}, "run_times": {"relaxation_and_ground_state": ["The learned potential PET-OMat, first guess at the structure, which DFT may not use (13 atoms): 11 s on 4 vCPUs (AMD EPYC).", "r²SCAN single point, 39 runs (13 atoms): from 16 s (200 k-points, light settings) to 96 s (200 k-points, spin-polarised, light settings) on 4 vCPUs (AMD EPYC), summing to 35 min.", "r²SCAN single point, 18 runs (spin-polarised): from 26 s to 45 s (both of those: 13 atoms, 675 k-points) on 16 vCPUs (AMD EPYC), summing to 11 min.", "r²SCAN relaxation, 3 runs (13 atoms): from 22 s (256 k-points, spin-polarised, 5 steps) to 60 s (675 k-points, spin-polarised, 4 steps) on 16 vCPUs (AMD EPYC), summing to 1.8 min.", "r²SCAN single point with band energies (13 atoms, 675 k-points, bands at 152 k-points, spin-polarised): 56 s on 16 vCPUs (AMD EPYC).", "Together these used 5.9 vCPU-hours."]}}